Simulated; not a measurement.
{"formula": "K2Li2UTe4", "space_group": "C2/m", "property": "magnetic ground state among collinear orders", "method": {"name": "r²SCAN+rVV10", "program": "dft", "known_error": "On compounds of Ce, Yb and the actinides in our tests, it told rightly whether a magnet has a net moment or is an antiferromagnet in 29 of 41, and gave moments to 30 of 43 that have no magnetic order. Its competing phases and elements may have used any of our builds. Put on one zero, their energies agreed within 0.13 meV per atom in nine of ten, but about one magnetic run in fifty ended in another state."}, "notes": ["The moments are spins alone, and a site's is that within a sphere whose radius is about 0.4 of its atom's shortest bond.", "A label such as Te1 counts that element's sites, in the structure's order.", "The values with spin–orbit coupling rest on a further run, with no atom moved and the spins started along c. All the others leave it out. A small change in an actinide's spin doesn't show that the coupling matters little.", "A partly filled 5f shell has several states in r²SCAN, and a calculation can end in one that is up to 0.1 eV per atom above the lowest, with another gap and another ranking of the magnetic orders.", "The moments on uranium are the spins alone, without the orbital moment, which opposes the spin and is usually as large or larger. The real moments on uranium, and their order, may be quite different, or they may vanish.", "With moments on an open 5f shell, the gap in r²SCAN+rVV10 was typically one to two thirds of HSE06's in our tests, both without spin–orbit coupling, which may narrow them.", "With spin–orbit coupling a gap in r²SCAN+rVV10 is usually too narrow, so it needn't be nearer the real one than the gap without."], "caution": "Some of these results are doubtful; see the notes after them.", "values": {"magnetic_order": "antiferromagnetic", "kind_of_order_is_decided_in_this_method": true, "net_moment_μB_per_formula_unit": 0.0, "site_moments_μB": {"U": [2.15, -2.15], "Te1": [0.04, -0.04]}, "with_spin_orbit": {"sizes_of_spin_moments_μB": {"U": 2.0}}, "without_it_on_the_same_k_points": {"sizes_of_spin_moments_μB": {"U": 2.15}}, "list_of_orders": [{"order": "the ground state's order (spins opposed in all of the U–U pairs at 4.51 Å, all at 8.27 Å and half at 8.48 Å)", "energy_meV_per_magnetic_atom": -10.9}, {"order": "spins opposed in all of the U–U pairs at 4.51 Å, none at 8.27 Å and half at 8.48 Å", "energy_meV_per_magnetic_atom": -10.1}, {"order": "spins opposed in none of the U–U pairs at 4.51 Å, all at 8.27 Å and all at 8.48 Å", "energy_meV_per_magnetic_atom": -4.0}, {"order": "spins opposed in none of the U–U pairs at 4.51 Å, none at 8.27 Å and all at 8.48 Å", "energy_meV_per_magnetic_atom": -2.7}, {"order": "parallel spins", "energy_meV_per_magnetic_atom": 0}]}, "structure": {"cell": {"a": 16.342, "b": 4.535, "c": 8.254, "beta": 110.64}, "sites": [["K", "4i", 0.1361, 0, 0.5641], ["Li", "4i", 0.3172, 0, 0.0093], ["U", "2a", 0, 0, 0], ["Te", "4i", 0.1986, 0, 0.1875], ["Te", "4i", 0.4855, 0, 0.2436]], "relaxed_in": "r²SCAN+rVV10", "starting_structure": "a calculated one from the Alexandria database"}, "ground_state": {"method": "r²SCAN+rVV10", "program": "dft", "energy_above_hull_meV_per_atom": 0}, "notes_on_the_results": {"notes": ["By their coarse meshes of k-points, the list's energies can be several meV off.", "Spins are opposed in all of the U–U pairs at 4.53 Å. The spins form alternating (1 1 −1) layers, 4.0 Å apart.", "This is the lowest state found from seven collinear starts. The list's distances and energies, per U, are from rougher runs with fewer k-points, on the structure relaxed from parallel spins. With the two compared states relaxed and with the full k-points, this state lies 15.4 meV per U below parallel spins. The list leaves out further states, from −1.7 up. In the list, the states at −4.0, −2.7 and 0 are metals."]}}